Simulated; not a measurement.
{"formula": "Ag2Mg(CO3)2", "space_group": "C2/m", "property": "lattice thermal conductivity", "of": {"temperature_K": 300}, "method": {"name": "harmonic phonons by finite displacements in r²SCAN", "program": "Our DFT code for the forces and phonopy 4.13 for the interpolation, with our own scripts for the force constants and sums", "known_error": "In our tests of r²SCAN, 11 of 136 crystals with a measured structure had an imaginary mode, and in 7 crystals whose lowest mode was at 20i to 73i cm⁻¹, VASP's lay within 9 cm⁻¹ of it."}, "notes": ["The remaining notes are on the crystal's structure and ground state.", "r²SCAN puts Cu's and Ag's filled d levels too high, so such a compound's gap is typically 0.8 to 1.5 eV too narrow, and can close."], "caution": "Some of these results are doubtful; see the notes after them.", "values": {"conductivity_W_per_m_K": null}, "structure": {"cell": {"a": 8.73, "b": 5.053, "c": 6.443, "beta": 120.96}, "sites": [["Ag", "4i", 0.1917, 0, 0.6352], ["Mg", "2a", 0, 0, 0], ["C", "4i", 0.4299, 0, 0.2218], ["O", "4i", 0.2756, 0, 0.1957], ["O", "8j", 0.0125, 0.2806, 0.2412]], "relaxed_in": "r²SCAN", "starting_structure": "a calculated one from the Alexandria database"}, "ground_state": {"method": "r²SCAN", "program": "our DFT code", "energy_above_hull_meV_per_atom": 50, "magnetic_order": "none"}, "notes_on_the_results": {"notes": ["No conductivity was calculated, since the Boltzmann equation needs every phonon to be real.", "There are imaginary modes at 6 of the 6 wavevectors that were calculated. The lowest calculated mode is 164i cm⁻¹ at Γ. It has 100% of its kinetic energy on O. O moves furthest. So the crystal would distort at 0 K, unless zero-point motion prevents it. Heat can make such a structure stable, which harmonic phonons can't show."]}, "run_times": {"this_property": ["Our DFT code, r²SCAN single point, 23 runs (11 atoms, 192 k-points): 13 to 20 s each on 4 vCPUs (AMD EPYC), summing to 7.1 min.", "Our DFT code, r²SCAN single point, 69 runs (22 atoms, 96 k-points): 10 to 30 s each on 16 vCPUs, summing to 16 min.", "Our DFT code, r²SCAN DFPT permittivity and Born charges with their ground state (11 atoms, 135 k-points, further k-points of its own for the field's response): 30 s on 16 vCPUs (AMD EPYC).", "phonopy, phonon spectrum and thermal properties from given force constants (11 atoms): 20 s on 4 vCPUs (Intel Xeon).", "phonopy, phonon density of states from given force constants (11 atoms): 4 s on 4 vCPUs (AMD EPYC).", "Together these used 4.8 vCPU-hours."]}}